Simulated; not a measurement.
{"formula": "Hf2PdAg3", "space_group": "P4mm", "property": "plasma frequency and Fermi velocity", "method": {"name": "r²SCAN", "program": "The DFT code and BoltzTraP2 26.3.1", "known_error": "In our tests on 28 metals, its plasma frequencies missed the measured ones by 13% in the median and were mostly too high, most of all in the magnets Fe and FeSn, at 1.7 and 2.6 times the measured."}, "notes": ["BoltzTraP2 interpolated the bands from 630 irreducible k-points. The sums over the Fermi surface are at 300 K, without spin–orbit coupling. The plasma frequency is Drude's, unscreened. All electrons are taken to have one mean free path λ, which isn't calculated. Correlations that make electrons heavier are left out.", "These are the figures of the magnetic order that is given, and can change much with that order.", "The remaining notes are on the crystal's structure and ground state.", "r²SCAN can give a metal moments that are too large, or that the real one lacks, and can choose the wrong order."], "caution": "The crystal's structure or ground state is in some doubt; see the notes after the results.", "structure": {"cell": {"a": 3.496, "c": 8.822}, "sites": [["Hf", "1a", 0, 0, 0], ["Hf", "1b", 0.5, 0.5, 0.4841], ["Pd", "1a", 0, 0, 0.3344], ["Ag", "1a", 0, 0, 0.6636], ["Ag", "1b", 0.5, 0.5, 0.1655], ["Ag", "1b", 0.5, 0.5, 0.824]], "relaxed_in": "r²SCAN", "starting_structure": "a calculated one from the Open Quantum Materials Database"}, "values": {"plasma_frequency_eV": 3.13, "rms_fermi_velocity_1e5_m_per_s": 5.21, "resistivity_times_mean_free_path_1e-16_ohm_m2": 26.9, "lowest_plasma_frequency_eV": 1.76, "highest_plasma_frequency_eV": 3.63, "resistivity_times_mean_free_path_along_best_axis_1e-16_ohm_m2": 20.1, "resistivity_times_mean_free_path_along_worst_axis_1e-16_ohm_m2": 85.6}, "ground_state": {"method": "r²SCAN", "program": "dft", "energy_above_hull_meV_per_atom": 40, "magnetic_order": "antiferromagnetic", "kind_of_order_is_decided_in_this_method": false}, "notes_on_the_results": {"notes": ["The plasma frequency is 3.63 eV in the ab plane and 1.76 along c, with a root mean square of 3.13. On their own k-mesh, these sums have 0.25 states per eV and atom at the Fermi level.", "The resistivity times λ is 20.1 × 10⁻¹⁶ Ω m² in the ab plane and 85.6 along c, with a harmonic mean of 26.9.", "The remaining notes are on the crystal's structure and ground state.", "The magnetic order is undecided, since the lowest states are too close to rank with confidence."]}, "run_times": {"this_property": ["r²SCAN single point with band energies, 8 runs (12 atoms, 392 k-points, spin-polarised): from 41 s (bands at 56 k-points) to 2.2 min (bands at 320 k-points) on 16 vCPUs (AMD EPYC), summing to 13 min.", "BoltzTraP2, band interpolation and Boltzmann transport, 4 runs (12 atoms, 12 bands): from 5 s (56 irreducible k-points) to 10 s (630 irreducible k-points) on 4 vCPUs (AMD EPYC), summing to 29 s.", "Together these used 3.5 vCPU-hours."]}}